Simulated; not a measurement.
{"formula": "NdB3O6", "space_group": "C2/c", "property": "point defect", "of": {"defect": "Be on B's site", "site": ["B", "4e", 0, 0.7791, 0.25]}, "method": {"name": "HSE06 supercell at one k-point, with the atoms held where r²SCAN left them after a search in PBEsol, and corrected for its size", "program": "VASP 6.6.1, with our DFT code for the band gap and the permittivities, and pydefect 0.10.1 for the correction", "known_error": "Only two deep acceptors' levels were checked, which were 0.06 and 0.13 eV deeper than measured; it binds localised holes less deeply than our study in r²SCAN, by up to 2 eV in the widest gaps."}, "notes": ["Charges from +1 to −1 were calculated, in a supercell of 80 atoms whose images lie 9.8 Å apart. There, at one mean-value k-point, away from Γ, VASP relaxed nine defect structures with PBEsol, and then, with r²SCAN, the best at each charge that the defect held. A relaxation stops, often at its first step in the second functional, once it is predicted to gain under 4 meV more in the first or 8 meV in the second, and that gain is counted. One that runs out of steps may have up to 50 meV left. The size correction (after Kumagai and Oba) uses a static permittivity of 7.7 to 8.6 by axis. Of two sites it is on the one that is lowest at a charge of −1, by 0.81 eV in PBEsol. Its other charges were started only there, and on another site its levels may differ.", "Only the nearest neighbours are listed, so longer bonds may be left out.", "The remaining notes are on the crystal's structure and ground state.", "A real form can lie above another if it is made at high pressure or temperature. DFT can also misrank two forms, as r²SCAN puts rutile above anatase, and hcp Co above bcc.", "Nd is calculated as trivalent, with its 4f electrons held in the core, so their moment and levels are left out. Its PAW file is pslibrary's, regenerated with an added f projector that was set by agreement with VASP.", "The gap in r²SCAN is usually too narrow, but the 4f levels that are left out, above all Pr's and Tb's, can really lie inside a wide gap, and make the real one narrower still."], "caution": "Some of these results are doubtful; see the notes after them.", "structure": {"cell": {"a": 9.8, "b": 8.102, "c": 6.37, "beta": 126.56}, "sites": [["Nd", "4e", 0, 0.1984, 0.25], ["B", "4e", 0, 0.7791, 0.25], ["B", "8f", 0.2254, 0.433, 0.0839], ["O", "8f", 0.1022, 0.3123, 0.9926], ["O", "8f", 0.1056, 0.1118, 0.712], ["O", "8f", 0.2006, 0.4121, 0.5009]], "relaxed_in": "r²SCAN", "starting_structure": "a measured one from the Crystallography Open Database"}, "values": {"host_band_gap_eV": 7.38, "stable_charges": [0, -1], "further_charges_may_be_stable": true, "transition_levels": [{"charges": "0/-1", "above_valence_band_eV": null, "below_conduction_band_eV": null}]}, "ground_state": {"method": "r²SCAN", "program": "our DFT code", "energy_above_hull_meV_per_atom": 11, "magnetic_order_without_4f_moments": "none"}, "notes_on_the_results": {"notes": ["VASP then ran HSE06 on three of the defect's structures and on the perfect cell, with the atoms held. Those are the states that were stable in r²SCAN or might become so, and the hybrid hasn't tested any other charge. The valence-band top is the perfect cell's highest level, moved by r²SCAN's step from its k-point to the true top, and the gap of 7.4 eV is HSE06's by our DFT code. The 4f electrons of Nd are held in the core, so any band edge, level or trapping that they would bring is left out.", "As the Fermi level rises through the gap, the defect's charge goes from 0 to −1. (0/−1) isn't settled: at a charge of 0, the study in r²SCAN, with self-interaction taken out, traps its hole, and the hybrid binds it less than that study does, and by under 0.6 eV if at all, on a structure from that study. It isn't known whether the defect can turn positive.", "Counting from the valence-band top, the study from r²SCAN's energies, in the same gap, has (0/−1) at 1.33 eV. That study's energy at a charge of 0 isn't plain r²SCAN's, whose self-interaction tends to spread a carrier. The trapped hole's energy is taken from its orbital, as calculated in the same structure without that carrier.", "At a charge of −1, it has 4 O at 1.57 to 1.64 Å, where B had 4 O at 1.45 to 1.49 Å.", "With self-interaction taken out, the study in r²SCAN traps a hole 1.33 eV from the valence-band top, at a charge of 0. Methods can differ by half an eV or more on such a carrier, even on one structure.", "These further numbers aren't settled. A state at a charge of 0 isn't counted, since a carrier is bound less than in r²SCAN with its self-interaction taken out. If it is counted, then by HSE06's own states, at 0 and −1, (0/−1) lies 0.55 eV above the valence-band top.", "No starting structure put a second hole into the first one's distortion, so a state with two may lie lower than any here, which would deepen its level or add one.", "HSE06 often makes so wide a gap too narrow, by a few tenths of an eV or, in the widest, by over 2 eV, so levels may lie further from one edge or both than is given, and one just inside the true gap may be missed.", "The remaining notes are on the crystal's structure and ground state.", "The crystal lies 11 meV per atom above another structure of this formula, one from the Materials Project in space group Pnma."]}, "run_times": {"this_property": ["Our DFT code, r²SCAN single point (20 atoms, 48 k-points): 6 s on 4 vCPUs (AMD EPYC).", "Our DFT code, HSE06 single point with band energies (20 atoms, 3×3×3 k-mesh, bands at 5 k-points): 58 s on 16 vCPUs (AMD EPYC).", "Our DFT code, r²SCAN single point with band energies (20 atoms, 100 k-points, bands at 4 k-points): 16 s on 4 vCPUs (AMD EPYC).", "Our DFT code, r²SCAN DFPT Γ-point phonons, permittivity and Born charges with their ground state (20 atoms, 48 k-points): 4.6 min on 16 vCPUs (AMD EPYC).", "pydefect, finite-size charge corrections, 17 runs: 1 to 7 s each on 4 vCPUs, summing to 46 s.", "Its runs, timed or not, include those on the perfect crystal, and the semilocal search for the defect's structures."]}}